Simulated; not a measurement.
{"formula": "HfGeS", "space_group": "P4/nmm", "property": "orbital make-up of the electronic states", "method": {"name": "r²SCAN, with Löwdin's projections of the states", "program": "our DFT code", "known_error": "In our tests on 61 crystals, our DFT code and VASP agreed within 0.05 eV on a centre and 1 point on a share nine times in ten, but another choice of orbitals often changes a share by 10 to 60% of itself, and typically moves a centre by 0.1 eV, or by 0.3 for an early metal's d and 0.7 for a metal's p."}, "notes": ["Our DFT code projects the states on free atoms' orbitals, made orthogonal by Löwdin's method, and our own script averages over energy, so counts and shares are approximate.", "A shell's centre is the mean energy of the middle 80% of its filled states, over all its element's atoms, and its marks are the means around their 10% and 90% points. Its count includes its share of the bonds, so a formally empty shell has one too.", "Energies are from the Fermi level, and states are counted down to −17 eV. A shell may have gaps between its marks, so its centre is a mean and needn't be a level. Weight in a distant band can pull a mark far out, and the centre too.", "Densities of states are of both spins, and are converged to about 5%, except beside narrow peaks and in dips. Those at the Fermi level are averaged over about 0.1 eV, so beside a steep edge they take in its tail.", "The rest of the states lies in shells that aren't named, such as most elements' outer s, or in no orbital, as between the atoms. Most metals' empty p shells aren't projected on, so their neighbours' counts and shares take in part of that weight.", "These states are calculated without spin–orbit coupling, which would split Hf 5d."], "structure": {"origin_choice": 2, "cell": {"a": 3.621, "c": 7.95}, "sites": [["Hf", "2c", 0.25, 0.25, 0.2736], ["Ge", "2a", 0.75, 0.25, 0], ["S", "2c", 0.25, 0.25, 0.6201]], "relaxed_in": "r²SCAN", "starting_structure": "a measured one from the Crystallography Open Database"}, "values": {"filled_shells": {"Hf 5d": {"electrons_per_atom": 2.9, "centre_eV": null, "lower_mark_eV": null, "upper_mark_eV": -1.4}, "Ge 4s": {"electrons_per_atom": 1.3, "centre_eV": -9.57, "lower_mark_eV": -12.9, "upper_mark_eV": -4.3}, "Ge 4p": {"electrons_per_atom": 2.8, "centre_eV": null, "lower_mark_eV": null, "upper_mark_eV": -1.7}, "S 3p": {"electrons_per_atom": 4.6, "centre_eV": -5.15, "lower_mark_eV": -7.2, "upper_mark_eV": -2.9}}, "states_at_the_fermi_level_per_eV_per_atom": 0.13, "mean_states_per_eV_per_atom_in_ranges_from_the_fermi_level": {"−1.5 to 0 eV": 0.12, "−0.3 to 0 eV": 0.096, "0 to 0.3 eV": 0.18, "0 to 1.5 eV": 0.39}, "shares_at_the_fermi_level_percent": {"Hf 5d": 64, "Ge 4p": 14, "S 3p": 8, "Ge 4s": 7, "the rest": 7}, "states_at_the_fermi_level_per_eV_per_atom_of_its_element": {"Hf 5d": 0.25, "Ge 4s": 0.027, "Ge 4p": 0.053, "S 3p": 0.029}}, "ground_state": {"method": "r²SCAN", "program": "our DFT code", "energy_above_hull_meV_per_atom": 0, "magnetic_order": "none"}, "notes_on_the_results": {"notes": ["Part of Hf 5d lies far down, among the s bands, which pull its lower mark down to −10.9 eV, and can pull its centre too, which comes out at −4.36 eV, so neither is given as a value.", "Part of Ge 4p lies far down, among the s bands, which pull its lower mark down to −10.2 eV, and can pull its centre too, which comes out at −4.40 eV, so neither is given as a value.", "Within 1.5 eV of the Fermi level the density of states, per eV and atom and averaged over about 0.1 eV, is highest (0.71) at the upper end of that range. Within 1.5 eV of the Fermi level it is lowest (0.058) at −0.05 eV."]}, "run_times": {"this_property": ["Our DFT code, r²SCAN single point with density of states (6 atoms, 500 k-points, 2,916-point k-mesh for the density of states): 47 s on 4 vCPUs (AMD EPYC)."]}}